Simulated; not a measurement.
{"formula": "BaPdSi2", "space_group": "Cmcm", "property": "relaxed structure and formation energy", "method": {"name": "r²SCAN", "program": "dft", "known_error": "On alloys and other crystals with few anions or none in our tests, it missed measured formation enthalpies by 0.05 eV per atom and volumes by 1.5% on average. Its competing phases and elements may have used any of our builds. Put on one zero, their energies agreed within 0.13 meV per atom in nine of ten, but about one magnetic run in fifty ended in another state."}, "notes": ["The hull is built from a list of measured and predicted phases of these elements, in the same method. Most of those were relaxed by a learned potential and then loosely by DFT, which in a few left the potential's cell as it was.", "In our tests the cohesive energies of 22 transition metals missed by 0.4 eV per atom on average, and a compound carries its elements' errors in proportion.", "The states at the Fermi level are averaged over about 0.1 eV.", "A label such as Si1 counts that element's sites, in the structure's order.", "The formation energy is relative to bcc Ba, fcc Pd (ferromagnetic in r²SCAN, unlike the real metal; the moments lower that metal by about 10 meV per Pd atom) and diamond Si."], "structure": {"cell": {"a": 4.682, "b": 18.111, "c": 4.172}, "sites": [["Ba", "4c", 0, 0.1068, 0.25], ["Pd", "4c", 0, 0.3181, 0.25], ["Si", "4c", 0, 0.4629, 0.25], ["Si", "4c", 0, 0.7505, 0.25]], "relaxed_in": "r²SCAN", "before_relaxation": {"source": "a guess, made by putting other elements into a known structure and scaling its cell", "space_group": "Cmcm", "cell": {"a": 4.42, "b": 18.879, "c": 4.184}, "sites": [["Ba", "4c", 0, 0.1038, 0.25], ["Pd", "4c", 0, 0.3278, 0.25], ["Si", "4c", 0, 0.4632, 0.25], ["Si", "4c", 0, 0.7522, 0.25]]}}, "values": {"formation_energy_eV_per_atom": -0.547, "energy_above_hull_meV_per_atom": 106, "cohesive_energy_eV_per_atom": 4.41, "band_gap_eV": 0.0, "states_at_fermi_level_per_eV_per_atom": 0.55, "unenhanced_sommerfeld_coefficient_mJ_per_K2_per_mol_of_atoms": 1.3, "density_g_per_cm3": 5.63, "volume_Å3_per_atom": 22.11, "magnetic_order": "none", "dimensions_of_bonding": 3, "is_polar": false, "nearest_neighbours_Å": {"Pd–Si": 2.43, "Si–Si": 2.48, "Ba–Si": 3.32}, "neighbours": {"Ba": "10 Si (2 at 3.32, 4 at 3.38 and 4 at 3.50 Å) and 4 Pd at 3.42 Å", "Pd": "5 Si (2 at 2.43, 1 at 2.62 and 2 at 2.64 Å) and 4 Ba at 3.42 Å", "Si1": "2 Si at 2.48 Å, 1 Pd at 2.62 Å and 6 Ba (4 at 3.38 and 2 at 3.50 Å)", "Si2": "4 Pd (2 at 2.43 and 2 at 2.64 Å), 4 Si at 3.14 Å and 4 Ba (2 at 3.32 and 2 at 3.50 Å)"}, "shortest_distances_of_other_pairs_Å": {"Pd–Pd": 3.99}, "lowest_mixture_of_other_formulas": [{"formula": "BaPd2Si2", "space_group": "C2/c", "share_of_atoms": 0.625, "formation_energy_eV_per_atom": -0.771, "structure_is_by_analogy": true}, {"formula": "BaSi2", "space_group": "Pnma", "share_of_atoms": 0.375, "formation_energy_eV_per_atom": -0.456, "structure_is_from": "the Materials Project"}], "energy_above_that_mixture_meV_per_atom": 106}, "notes_on_the_results": {"notes": ["DFT reaches this structure both by itself and after a learned potential has taken the relaxation's first steps. No distortion of lower symmetry was looked for, except any that an order of spins or orbitals brings, so the crystal may be unstable against one.", "Another structure of this formula, one from OQMD in space group Pmmn, lies 86 meV per atom below the crystal. That structure has a formation energy of −0.633 eV per atom and 22.8 Å³ per atom, and is listed with 8 atoms in its primitive cell. On its own mesh of k-points, that structure's gap is zero in r²SCAN.", "No lower state came from starting with parallel or opposed spins."]}, "run_times": {"relaxation_and_ground_state": ["The learned potential PET-MAD, first guess at the structure, which DFT may not use (8 atoms): 17 s on 4 vCPUs (AMD EPYC).", "r²SCAN single point, 10 runs (8 atoms): from 9 s (240 k-points, light settings) to 20 s (512 k-points) on 4 vCPUs (Intel Xeon), summing to 2.5 min.", "r²SCAN single point, 4 runs (16 atoms, spin-polarised, light settings): from 7 s (120 k-points) to 24 s (98 k-points) on 16 vCPUs, summing to 48 s.", "r²SCAN relaxation, 2 runs (8 atoms, 5 steps): 8 s (280 k-points) and 16 s (512 k-points) on 16 vCPUs.", "r²SCAN relaxation (8 atoms, 100 k-points, 5 steps): 24 s on 4 vCPUs (Intel Xeon).", "r²SCAN single point with band energies (8 atoms, 270 k-points, bands at 238 k-points): 7 s on 16 vCPUs (AMD EPYC).", "Together these used 34 vCPU-minutes."]}}